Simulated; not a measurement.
{"step": "Ta(NH)F3* + H* → Ta(NH)F2* + HF*", "face": "ε-TaN(10-11)", "about": "Part of a network of reactions for the thermal atomic layer deposition of TaN on itself. The slab was cut from the crystal at rev-vdW-DF2's lattice (a = 5.210, c = 2.913 Å), and is 9.2 Å thick, with its lowest 58% of atoms held and N outermost. In rev-vdW-DF2 it had the lowest surface energy of 12 endings with the film's own formula, of 4 low-index faces that aren't polar, each in its smallest cell. In rev-vdW-DF2's tests of this slab with Cl, CO and an adatom, a finer k-mesh than the energies' moved an energy of adsorption by up to 0.02 eV (0.7%), a wider cell (where the site was the same) by 0.006 eV (0.3%), and more held layers by 0.03 eV (1.1%), where the percentages are of those energies' mean size. Vibrations are taken on a rigid slab, so by the reduced mass the stretch of a bond to one of its N, other than H's, can be a quarter or more too low. The film is taken to be this form of the crystal, though it may grow in another, or be amorphous.", "method": "Plane-wave PAW DFT in our DFT code. rev-vdW-DF2 made the structures and vibrations, from starts that learned potentials proposed, and r²SCAN+rVV10, optB88-vdW and RPBE are single points on those structures. optB88-vdW is close kin to rev-vdW-DF2, so their agreement shows little, and RPBE has no dispersion, so it binds large fragments too weakly. A star marks what is adsorbed. Each fragment is alone in its cell on a clean face, where a film that grows is crowded and rough. Energies are electronic, with no zero-point energy unless they say so. The slab is Ta48N48, with its lowest 56 atoms held, in a cell of 1.12 nm² by 25 Å, with a dipole correction. Its k-mesh is 2×2 shifted for structures and 3×3 shifted for energies, which are extrapolated from a Gaussian smearing of 0.2 eV. Each energy had a search for lower electronic states. rev-vdW-DF2's also tested for a magnet, and the other methods have spin only where it found one. Wavenumbers are with the slab held still, so by the reduced mass the stretch of a bond to one of its atoms is too low, by up to about half where that atom is much the lighter. Reactants and products are each at their lowest found, and apart, from runs that aren't among those timed here. Atoms count as bonded within 1.22 times the sum of their covalent radii plus 0.1 Å, and hollows of different stacking aren't told apart.", "search": "The learned potential PET-MAD began 36 scans and 80 guesses with the bonds half made, and refined the lowest. Another learned potential climbed from 32 copies of the lowest tops. DFT tried 1 of the lowest paths, and a lower one may exist. Moves between sites and conformers are taken to be faster than the step. One calculator jumped between all these structures, which is the likely cause of any warning on its trajectory's energy.", "known_errors": ["Against 15 barriers of small molecules on Ru, Rh, Ir and NiAl, derived from measurements (three are those of functionals that match molecular beams, one of them RPBE), the mean absolute error was 0.41 eV (46% of the mean size) in rev-vdW-DF2, 0.50 (55%) in r²SCAN+rVV10, 0.35 (39%) in optB88-vdW and 0.16 (18%) in RPBE. On average rev-vdW-DF2 put the 7 from the gas 0.56 eV (77%) too low, the 5 splittings on the surface 0.29 eV (31%) too low and the 3 recombinations 0.28 eV (22%) too high. In rev-vdW-DF2, 29 differences between them of over 0.2 eV (0.87 on average) were 58% off, and 86% had the right sign. So rev-vdW-DF2 missed our pass mark (0.2 eV and 25%, with differences under 50% off and 85% right in sign). RPBE met it. Trends between faces are barely tested. No measured case had a halogen, a precursor or a large ligand, or was on Mo or a silicide.", "In all 26 whole reactions that were checked against tabulated enthalpies (of metal halides, carbonyls and RuO₄), all four methods put the way from the gaseous precursor to the film too far uphill, by a mean 1.6 to 1.9 eV a molecule (47% to 57% of the mean size). Their spread doesn't show this error, and how it's shared among the steps is unknown.", "A random 162 steps were searched again on PET-MAD alone, about three times as hard and from another seed. In rev-vdW-DF2 its top was over 0.1 eV lower (about 14% of a typical barrier) in 24, and that much higher in 11. Only 10 of the lower ones were converged saddles that lead to the products, and those were at most 0.5 eV lower.", "As a test of the program alone, VASP made r²SCAN+rVV10 single points on the same structures for 1099 steps of smaller fragments without spin. Its barriers differed from our DFT code's by a mean 0.004 eV (0.6% of their mean size), and by at most 0.03."], "outcome": "On the lowest proposed path DFT couldn't converge this step's saddle, so the barrier is only an estimate, which may be too high or too low. The top is no stationary point: DFT relaxed it with its reacting coordinates held where PET-MAD's path was highest, and with springs on any other bond within the adsorbate that was about to part. ", "in_rev-vdW-DF2": {"apart": {"Ta(NH)F3*": "Ta to 1 N and 4 Ta; F to 1 Ta; N to 2 Ta", "H*": "H to 2 Ta", "Ta(NH)F2*": "Ta to 1 N and 4 Ta; F to 1 Ta; N to 2 Ta"}, "at_the_top": {"bonds_to_the_slab_Å": {"Ta1–N(s)": [1.98, 2.17], "Ta1–Ta(s)": [2.8, 3.1, 3.2, 3.53], "F2–Ta(s)": [2.48, 2.64], "F3–Ta(s)": [2.16], "N5–Ta(s)": [2.2, 2.21]}, "own_bonds_Å": {"Ta1–F3": 2.06, "Ta1–F4": 1.9, "Ta1–N5": 2.1, "N5–H6": 1.04, "F2–H7": 1.0}, "bader_charge_e": -0.5, "bader_charges_e": {"Ta1": 2.21, "F2": -0.75, "F3": -0.73, "F4": -0.67, "N5": -1.42, "H6": 0.34, "H7": 0.52}, "work_function_eV": {"clean": 4.28, "with_it": 4.6}, "d_band_centre_of_the_bonded_atoms_when_clean_eV": 0.94, "largest_move_of_a_slab_atom_Å": 0.16, "wavenumbers_cm-1": "31i 77 99 118 134 149 154 188 205 258 302 326 442 448 524 559 594 622 856 2458 3250", "structure_Å": "Ta1 0.00 0.00 1.11; F2 3.44 -1.54 1.14; F3 1.92 0.65 1.53; F4 -0.30 -0.36 2.96; N5 -1.68 1.18 0.67; H6 -2.42 0.79 1.28; H7 2.57 -2.00 0.97; Ta(s) -1.45 0.15 -1.28; Ta(s) 0.57 2.84 -0.91; Ta(s) 0.60 -2.46 -0.84; N(s) 0.58 0.80 -0.82; Ta(s) 2.68 0.21 -0.44; N(s) -0.95 -1.46 0.16; Ta(s) 4.03 -2.48 -1.25; Ta(s) -2.59 2.81 -0.50"}}, "notes": ["HF* has no energy, as it relaxed to F* + H*."], "run_times": ["a search for a fragment's poses with the learned potential PET-MAD (102 atoms): 663 s on 16 vCPUs (Intel Xeon).", "a search for a step's saddles with the learned potential PET-MAD (103 atoms): 4,467 s on 16 vCPUs (AMD EPYC).", "rev-vdW-DF2 search for a saddle and its ends in our DFT code, with the learned potential PET-MAD choosing the steps (103 atoms): 1,865 s on 16 vCPUs (AMD EPYC).", "rev-vdW-DF2 relaxation of a slab in our DFT code (96 atoms): 72 s on 16 vCPUs (AMD EPYC).", "rev-vdW-DF2 single point on a slab in our DFT code, with a search for lower electronic states, 3 runs (96 to 103 atoms): 51 to 1,028 s each on 16 vCPUs (AMD EPYC, Intel Xeon).", "r²SCAN+rVV10 single point on a slab in our DFT code, with a search for lower electronic states, 2 runs (96 to 103 atoms): 375 to 514 s each on 16 vCPUs (Intel Xeon).", "optB88-vdW single point on a slab in our DFT code, with a search for lower electronic states, 2 runs (96 to 103 atoms): 78 to 101 s each on 16 vCPUs (AMD EPYC).", "RPBE single point on a slab in our DFT code, with a search for lower electronic states, 2 runs (96 to 103 atoms): 153 to 278 s each on 16 vCPUs (Intel Xeon).", "searches for saddles and their ends with a learned potential, and not DFT (103 atoms): 33 s on one shared H100.", "rev-vdW-DF2 force constants of an adsorbate by finite differences in our DFT code, 2 runs (103 atoms): 390 to 2,435 s each on 16 vCPUs (AMD EPYC, Intel Xeon)."]}